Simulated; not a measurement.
{"formula": "Rb(N2)(N3)", "space_group": "Pmmn", "property": "orbital make-up of the electronic states", "method": {"name": "r²SCAN+rVV10, with Löwdin's projections of the states", "program": "our DFT code", "known_error": "In our tests on 61 crystals, our DFT code and VASP agreed within 0.05 eV on a centre and 1 point on a share nine times in ten, but another choice of orbitals often changes a share by 10 to 60% of itself, and typically moves a centre by 0.1 eV, or by 0.3 for an early metal's d and 0.7 for a metal's p."}, "notes": ["Our DFT code projects the states on free atoms' orbitals, made orthogonal by Löwdin's method, and our own script averages over energy, so counts and shares are approximate.", "A shell's centre is the mean energy of the middle 80% of its filled states, over all its element's atoms, and its marks are the means around their 10% and 90% points. Its count includes its share of the bonds, so a formally empty shell has one too.", "What a shell has below the lowest energy that is counted, as in the 2s bands of N, O and F, is left out, so its count can be short.", "Energies are from the valence-band top, and states are counted down to −12 eV, or −17 for Rb 4p. A shell may have gaps between its marks, so its centre is a mean and needn't be a level. Weight in a distant band can pull a mark far out, and the centre too.", "The shares of the highest filled and the lowest empty state are means over any states that are degenerate with them. Those within 0.3 eV can differ, since a flatter band nearby can outweigh that state.", "The rest of the states lies in shells that aren't named, such as most elements' outer s, or in no orbital, as between the atoms. Most metals' empty p shells aren't projected on, so their neighbours' counts and shares take in part of that weight.", "These states are calculated without spin–orbit coupling, which would split Rb 4p.", "The remaining notes are on the crystal's structure and ground state.", "r²SCAN makes azides too stable beside N₂. So an azide can seem stable though the real one would release energy by giving off N₂.", "The gap in r²SCAN+rVV10 is typically 20 to 30% too narrow, by our tests."], "structure": {"origin_choice": 2, "cell": {"a": 4.479, "b": 6.219, "c": 7.998}, "sites": [["Rb", "2a", 0.25, 0.25, 0.1922], ["N", "2a", 0.25, 0.25, 0.8139], ["N", "4e", 0.25, 0.0609, 0.8144], ["N", "4e", 0.25, 0.6617, 0.4304]], "relaxed_in": "r²SCAN+rVV10", "starting_structure": "a calculated one from the Alexandria database"}, "values": {"filled_shells": {"Rb 4p": {"electrons_per_atom": 6.0, "centre_eV": -9.68, "lower_mark_eV": -9.8, "upper_mark_eV": -8.8}, "N 2p": {"electrons_per_atom": 3.2, "centre_eV": -5.05, "lower_mark_eV": -7.6, "upper_mark_eV": -0.3}}, "shares_within_0.3_eV_of_the_valence_band_top_percent": {"N 2p": 98, "the rest": 2}, "shares_within_0.3_eV_of_the_conduction_band_bottom_percent": {"N 2p": 96, "the rest": 4}, "shares_of_the_highest_filled_state_percent": {"N 2p": 99, "the rest": 1}, "shares_of_the_lowest_empty_state_percent": {"N 2p": 96, "the rest": 4}}, "ground_state": {"method": "r²SCAN+rVV10", "program": "our DFT code", "energy_above_hull_meV_per_atom": 20, "magnetic_order": "none"}, "notes_on_the_results": {"notes": ["The highest energy at which Rb 4p holds most of the states is −9.42 eV, and the next band begins 0.45 eV above that.", "The remaining notes are on the crystal's structure and ground state.", "The crystal's relaxation began in space group P2_1/m with 12 atoms in the primitive cell, and ended within 0.03 Å of the higher symmetry of space group Pmmn."]}, "run_times": {"this_property": ["Our DFT code, r²SCAN+rVV10 single point with density of states (12 atoms, 96 k-points, 819-point k-mesh for the density of states): 15 s on 16 vCPUs (Intel Xeon)."]}}